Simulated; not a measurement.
{"formula": "Na6PbO5", "space_group": "I4mm", "property": "Pockels effect", "method": {"name": "r²SCAN perturbation theory for χ⁽²⁾, the Raman tensors, the Born charges and the vibrations at Γ, in a clamped cell at 0 K and at low optical frequency", "program": "The DFT code, with our own scripts for combining those by Veithen, Gonze and Ghosez's formula", "known_error": "In our tests on ten bulk crystals with gaps over 1.5 eV in r²SCAN, a main entry was typically 16% from the measured one and 0.6 to 1.3 times it, but three or four times off against films of AlN and GaN, and other entries were rougher."}, "notes": ["r is in Voigt's notation, with x, y and z along a, b and c. Symmetry gives the entries that aren't listed, and all change sign in the inverted crystal.", "Each largest value is over all polarisations of the light and directions of the field. The field's sense, which isn't given, is the one that makes r positive, and its parts' signs follow that.", "A field E changes the refractive index n by −n³rE/2.", "Where a cation has a lone pair, as Pb, Bi and Sn can, r²SCAN can greatly overstate the polar distortion, as it did in PbTiO₃ and Sn₂P₂S₆.", "The values leave out spin–orbit coupling.", "The remaining notes are on the crystal's structure and ground state.", "The gap in r²SCAN is typically 20 to 30% too narrow, by our tests."], "values": {"largest_r_pm_per_V": 3.79, "largest_n3r_pm_per_V": 22.0, "largest_n3r_over_the_permittivity_along_the_field_pm_per_V": 2.55, "of_the_largest_r": {"light_polarised": "along c", "field": "along c", "electrons_part_pm_per_V": 1.68, "ions_part_pm_per_V": 2.11, "clamped_permittivity_along_the_field": 8.63, "vibrations_that_give_most": [{"frequency_cm-1": 488, "part_pm_per_V": 1.74, "kinetic_energy": "96% on O"}, {"frequency_cm-1": 322, "part_pm_per_V": 0.44, "kinetic_energy": "66% on O and 32% on Na"}]}, "r_pm_per_V": {"r33": -3.79, "r13": -0.25, "r51": -0.16}, "electrons_parts_pm_per_V": {"r33": -1.68, "r13": -0.55, "r51": -0.57}, "ions_parts_pm_per_V": {"r33": -2.11, "r13": 0.3, "r51": 0.41}, "refractive_indices_for_light_polarised": {"across c": 1.831, "along c": 1.797}}, "structure": {"cell": {"a": 7.71, "c": 5.522}, "sites": [["Na", "4b", 0, 0.5, 0], ["Na", "8c", 0.1986, 0.1986, 0.098], ["Pb", "2a", 0, 0, 0.6578], ["O", "2a", 0, 0, 0.2748], ["O", "8d", 0.2725, 0, 0.7603]], "relaxed_in": "r²SCAN", "starting_structure": "a calculated one from the Materials Project"}, "ground_state": {"method": "r²SCAN", "program": "dft", "energy_above_hull_meV_per_atom": 0, "magnetic_order": "none"}, "notes_on_the_results": {"notes": ["The electrons' response keeps r²SCAN's own gap, which is about 1.8 eV on its k-mesh, though a mesh can miss the band edges. The cell is clamped, as above its acoustic resonances, so the part that a piezoelectric strain adds is left out.", "The product n³r is largest for about the same light and field as r.", "The ratio of n³r to the clamped permittivity along the field is largest for about the same light and field as r."]}, "run_times": {"this_property": ["r²SCAN DFPT Raman tensors and χ⁽²⁾ with their ground state (12 atoms, 4×4×4 k-mesh, 6×6×6 k-mesh for the density and further k-points of its own for the field's response): 70 s on 16 vCPUs (AMD EPYC).", "r²SCAN DFPT Γ-point phonons, permittivity and Born charges with their ground state (12 atoms, 96 k-points, further k-points of its own for the field's response): 34 s on 16 vCPUs (AMD EPYC).", "Together these used 28 vCPU-minutes."]}}